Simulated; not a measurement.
{"formula": "BaO2", "space_group": "I4/mmm", "property": "large polarons", "method": {"name": "r²SCAN, by Fröhlich's model and Feynman's solution of it, from the band masses, the Born charges and the vibrations at Γ", "program": "dft", "known_error": "In our tests on six simple semiconductors and halides, the electrons' coupling lay within 20% of the value that follows from measurements in five (listed by Devreese, arXiv:cond-mat/0004497) and was half of it in CuCl (whose measured phonon we took from memory), and holes, edges of d or f bands and compounds of Pb, Bi or Po weren't tested."}, "notes": ["Masses are in electron masses, at the polar phonons' energy from each band edge, and α is the Fröhlich coupling. The model leaves out short-range forces, which can trap a carrier whatever its α.", "Here k is in the reciprocal vectors of the cell that is given.", "The remaining notes are on the crystal's structure and ground state.", "The gap in r²SCAN is typically 20 to 30% too narrow, by our tests."], "caution": "The crystal's structure or ground state is in some doubt; see the notes after the results.", "structure": {"cell": {"a": 3.81, "c": 6.858}, "sites": [["Ba", "2a", 0, 0, 0], ["O", "4e", 0, 0, 0.3921]], "relaxed_in": "r²SCAN", "starting_structure": "a measured one from the Crystallography Open Database"}, "values": {"electron_frohlich_coupling": 3.14, "electron_polaron_binding_meV": 142, "electron_polaron_mass_m_e": 1.2, "hole_frohlich_coupling": 7.47, "hole_polaron_binding_meV": null, "hole_polaron_mass_m_e": null, "mean_longitudinal_polar_phonon_meV": 43}, "ground_state": {"method": "r²SCAN", "program": "dft", "energy_above_hull_meV_per_atom": 0, "magnetic_order": "none"}, "notes_on_the_results": {"notes": ["ε∞ is 3.36 and ε₀ is 14.0, and 1/ε∞ − 1/ε₀, as a mean over directions, is 0.227. The longitudinal polar modes that screen most lie at about 43 meV.", "Electrons, at the zone-boundary point k = (0, 0, 1): the conductivity mass is 0.57, and α uses ⟨√m⟩² = 0.62. Summed over the polar modes, α is 3.14, and with a mean phonon of 43 meV the length √(ħ/2mω) is 11.9 Å. The polaron is bound by 142 meV, and its mass is 1.2. With the band's anisotropy, the coupling is taken to add to the polaron's mass as α = 3.49 would in a round band. By direction and band, the masses run from about 0.43 to 1.5 or more, so one mass stands for them only roughly.", "Holes, at the zone-boundary point k = (0, 0, 1): the conductivity mass is 2.9, and α uses ⟨√m⟩² = 3.4, over 2 bands. Summed over the polar modes, α is 7.47, and with a mean phonon of 43 meV the length √(ħ/2mω) is 5.1 Å. The polaron is bound by 383 meV, and its mass is 180. With the band's anisotropy, the coupling is taken to add to the polaron's mass as α = 8.96 would in a round band. The bands' mixing, which is left out, would make the polaron heavier. By direction and band, the masses run from about 1.4 to 9.0 or more, so one mass stands for them only roughly. The polaron's binding and mass count as no value, since so strongly coupled a carrier may well trap itself and hop, which a large polaron's model doesn't describe.", "The remaining notes are on the crystal's structure and ground state.", "Learned potentials relaxed some other structures of this formula and put them higher, and DFT didn't calculate them, so one may still be lower."]}, "run_times": {"this_property": ["r²SCAN DFPT Γ-point phonons, permittivity and Born charges with their ground state (3 atoms, 7×7×7 k-mesh): 42 s on 4 vCPUs (Intel Xeon).", "r²SCAN single point with band energies, 3 runs (3 atoms, 200 k-points): from 1 s (bands at 7 k-points) to 3 s (bands at 49 k-points) on 4 vCPUs, summing to 5 s.", "Together these used 3.1 vCPU-minutes."]}}